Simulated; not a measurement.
{"material": "amorphous SiO₂/largely crystalline HfO₂ with an oxide layer of 75% Eu and 25% Rb", "family": "dipole layers between amorphous silica and largely crystalline hafnia", "design": {"dopant": "Rb", "codopant": "Eu", "share": 75}, "added_cations_1e14_per_cm2": {"Eu": 5.44, "Rb": 1.81}, "method": "Learned potentials made this structure. NEP89 quenched the two films, and PET-MAD relaxed them, and then, with every mass set to 25 u, melted the middle of the stack at 5000 K, held it at 3200 K for 4.5 ps, cooled it to 1400 K in 9 ps and then to 100 K, and relaxed it. r²SCAN in VASP at 420 eV (PAW, Γ point, dipole correction) then relaxed it for up to 12 steps, towards 0.12 eV/Å. Atoms tagged 0 stayed where the potentials put them, and those tagged 2 moved as one body. A threshold shift is the vacuum step of a blank, which is the same stack with a layer of HfO₂, less this stack's. The learned potential is poor for open 4f shells, so it melted Y in place of Eu, and only the DFT relaxation tells the two apart. There Eu is trivalent, with its 4f electrons held in the core, so their levels are left out of the gap. Our DFT code has no PAW file of Eu, Gd or Yb with 4f in the core, so VASP calculated these cells. The undoped ones are our DFT code's.", "check_against_measurements": "This method missed its check: for six elements, differences between mean shifts were 0.32 V off, where 0.25 was allowed and predicting no change gives 0.44. That supports a large change's direction, and not its size. The other quantities are unchecked. No measured shift was compared for Eu. No measured shift was compared for Rb.", "limits": "There is no silicon channel, gate metal or fixed charge, and the layer was put at the interface by hand. The potentials have no explicit long-range electrostatics. PET-MAD's energies favour large dipoles more than r²SCAN's do, so it probably exaggerates differences between layers. The slab's free faces can set its gap. The melt's height is fixed by an assumed volume for each oxide, which the added thickness mostly repeats.", "note": "This is one small glass. Its step scatters from glass to glass by 0.6 to 1.2 V, depending on the layer, so only the mean of many is a prediction. A state's shares are of its weight inside VASP's PAW spheres, and another division would give other shares.", "zero_of_the_shifts": "The blank only adds HfO₂ to HfO₂, which should shift nothing, yet its vacuum step lies 0.26 ± 0.05 V from that of the stack with no layer, for an unknown cause. So the zero of these shifts is unsure by about that much, and those from the blank were mostly more negative than the measured ones.", "threshold_shift_of_all_cells_V": {"mean": -0.809, "standard_error": 0.083, "cells": 127, "mean_from_the_stack_with_no_layer": -0.547}, "r2SCAN": {"vacuum_step_hafnia_less_silica_eV": -0.599, "slab_gap_eV": 4.132, "highest_filled_state_shares": {"O": 0.84, "Si": 0.0, "Hf": 0.03, "Rb": 0.0, "Eu": 0.13}, "lowest_empty_state_shares": {"O": 0.4, "Si": 0.17, "Hf": 0.05, "Rb": 0.03, "Eu": 0.36}, "threshold_shift_V": -0.399, "largest_force_left_eV_per_angstrom": 0.145, "dopants": {"Eu": {"effective_coordination_number": 5.28, "oxygen_bond_angstrom": 2.29, "share_of_its_oxygens_on_Si": 0.29, "share_of_its_oxygens_on_Hf": 0.81}, "Rb": {"effective_coordination_number": 3.25, "oxygen_bond_angstrom": 2.865, "share_of_its_oxygens_on_Si": 0.43, "share_of_its_oxygens_on_Hf": 0.57}}, "Si_O_Si_bridges": 44, "oxygens_on_one_Si": 8, "O_O_bonds": 0}, "structure_from_the_learned_potentials": {"cell_angstrom": [10.5, 10.5, 30.0], "elements": "O O Si Si Si Si O Si O O O Si O O O O O O O O Si Si Si Si O O O O O O O Si O O O O O O Si O Si O O O Si Si Si Si O O Si Si Si O O O Si O O O O O O Si Si Si O O O O O O Hf O O O Hf O Hf O O Hf Hf O Hf O O O O Hf O Hf Hf O O O O O O O O O O O O O O O O Hf O O Hf Hf O Hf O O O O Hf Hf Hf O Hf Hf Hf Hf O O O O O O Hf O O O O Hf Hf O O Hf O Rb O O O O Eu O Rb Eu O Eu O Eu Eu Eu O O", "tags": "010000111110011101010010010000100010011011011011111011111011000100110000112111222221222122211122112221212111111212222112121212211211222112112121111111111111111111", "positions_angstrom": [[1.488, 1.186, 7.27], [3.515, 1.411, 10.258], [5.208, 3.607, 6.614], [2.001, 6.512, 8.834], [0.108, 1.765, 7.964], [2.524, 10.424, 7.044], [9.81, 2.59, 11.573], [6.984, 10.426, 12.456], [2.489, 2.888, 12.313], [3.479, 0.425, 12.674], [6.567, 1.494, 11.906], [10.142, 4.735, 8.264], [2.964, 9.984, 8.562], [9.348, 7.878, 10.748], [4.591, 9.592, 10.597], [7.819, 0.252, 13.741], [0.076, 7.246, 5.47], [8.848, 6.899, 13.302], [6.92, 10.474, 6.482], [6.809, 6.687, 16.019], [5.449, 0.636, 6.816], [6.545, 5.991, 6.755], [4.761, 5.246, 12.168], [3.738, 6.014, 6.478], [5.057, 3.62, 8.23], [6.541, 3.518, 10.059], [7.717, 6.801, 5.999], [5.443, 2.107, 6.137], [2.614, 6.814, 5.646], [1.752, 9.341, 6.112], [2.32, 7.068, 10.305], [5.653, 4.68, 9.293], [9.348, 0.839, 7.455], [1.266, 7.563, 7.838], [5.599, 9.739, 13.046], [9.539, 5.99, 7.443], [3.376, 6.123, 8.063], [3.364, 8.257, 12.495], [9.253, 4.06, 11.147], [9.103, 8.836, 6.585], [4.234, 9.582, 12.186], [0.467, 1.848, 9.491], [10.342, 3.314, 7.484], [9.474, 0.046, 10.563], [6.549, 3.091, 11.598], [9.23, 7.217, 6.399], [2.686, 1.46, 11.685], [7.862, 7.068, 17.189], [4.89, 5.434, 10.525], [9.163, 4.311, 9.539], [10.452, 1.273, 10.884], [4.172, 0.146, 9.441], [2.413, 7.065, 11.92], [7.858, 4.012, 12.088], [10.091, 5.336, 11.656], [0.903, 7.332, 12.479], [9.84, 6.916, 12.056], [7.96, 9.428, 8.679], [1.23, 0.686, 11.636], [7.327, 9.444, 11.238], [6.523, 4.466, 6.188], [3.907, 4.44, 6.051], [3.986, 0.092, 6.296], [8.561, 9.249, 10.226], [1.427, 7.761, 6.222], [8.323, 10.082, 7.253], [5.233, 3.648, 12.391], [0.814, 5.93, 18.654], [5.176, 6.732, 6.288], [1.083, 5.178, 8.874], [6.45, 5.825, 8.406], [5.37, 0.556, 8.435], [9.38, 10.087, 18.716], [4.113, 2.518, 15.092], [7.576, 4.484, 22.708], [7.419, 3.131, 15.213], [4.017, 2.067, 17.109], [9.322, 0.938, 20.756], [7.577, 8.265, 24.087], [0.582, 7.018, 22.505], [4.077, 4.49, 22.717], [5.828, 5.6, 22.991], [4.075, 8.268, 24.092], [0.792, 1.873, 14.973], [5.827, 0.356, 22.999], [0.577, 4.489, 22.717], [9.327, 1.719, 24.479], [5.843, 5.934, 20.868], [2.326, 1.724, 24.487], [4.077, 3.02, 24.111], [5.827, 1.721, 24.477], [9.525, 4.953, 18.557], [7.524, 7.228, 20.444], [5.934, 3.024, 17.411], [2.327, 9.416, 24.524], [2.327, 4.168, 24.53], [0.582, 8.963, 18.49], [3.874, 8.682, 18.291], [9.323, 4.164, 24.529], [0.58, 9.743, 22.707], [4.069, 1.77, 22.524], [5.836, 0.624, 20.91], [2.325, 6.973, 24.47], [9.607, 3.508, 17.045], [7.575, 1.766, 22.522], [9.305, 0.837, 16.941], [7.514, 0.776, 18.733], [0.403, 3.561, 19.32], [3.835, 3.294, 18.816], [7.39, 1.874, 20.436], [5.904, 8.354, 20.0], [4.065, 7.019, 22.506], [2.288, 4.632, 19.293], [0.579, 8.266, 24.092], [5.829, 9.412, 24.519], [2.327, 0.362, 23.004], [7.577, 9.739, 22.7], [2.397, 3.17, 20.808], [9.222, 5.859, 20.618], [4.075, 9.743, 22.707], [0.674, 2.0, 16.906], [0.577, 3.019, 24.111], [4.111, 1.996, 20.461], [9.328, 6.969, 24.459], [0.731, 1.988, 20.496], [9.327, 5.6, 22.991], [2.326, 5.606, 22.996], [4.091, 7.332, 20.187], [4.191, 0.768, 18.853], [5.83, 4.166, 24.53], [2.47, 8.51, 20.403], [8.006, 3.422, 19.071], [5.825, 6.972, 24.457], [0.579, 1.771, 22.524], [7.577, 3.017, 24.107], [2.393, 5.879, 20.86], [5.555, 0.61, 16.439], [9.326, 9.409, 24.517], [8.981, 8.63, 20.162], [7.899, 2.413, 17.133], [9.328, 0.356, 23.0], [5.799, 3.134, 20.612], [7.575, 7.012, 22.503], [2.388, 9.952, 18.861], [7.433, 6.211, 18.6], [3.898, 7.082, 16.056], [2.322, 0.621, 20.751], [3.948, 5.908, 18.762], [5.722, 6.001, 13.191], [0.552, 0.917, 18.824], [5.814, 9.829, 18.283], [7.914, 8.661, 17.601], [10.081, 9.624, 14.761], [2.243, 3.236, 14.425], [2.374, 0.718, 17.086], [7.489, 5.454, 14.336], [2.176, 3.424, 16.811], [5.788, 4.559, 18.987], [0.547, 7.441, 20.241], [6.016, 1.572, 14.601], [3.171, 5.693, 12.482], [9.244, 6.274, 16.933]]}, "structure_after_r2SCAN": {"cell_angstrom": [10.5, 10.5, 30.0], "elements": "O O Si Si Si Si O Si O O O Si O O O O O O O O Si Si Si Si O O O O O O O Si O O O O O O Si O Si O O O Si Si Si Si O O Si Si Si O O O Si O O O O O O Si Si Si O O O O O O Hf O O O Hf O Hf O O Hf Hf O Hf O O O O Hf O Hf Hf O O O O O O O O O O O O O O O O Hf O O Hf Hf O Hf O O O O Hf Hf Hf O Hf Hf Hf Hf O O O O O O Hf O O O O Hf Hf O O Hf O Rb O O O O Eu O Rb Eu O Eu O Eu Eu Eu O O", "tags": "010000111110011101010010010000100010011011011011111011111011000100110000112111222221222122211122112221212111111212222112121212211211222112112121111111111111111111", "positions_angstrom": [[1.488, 1.186, 7.27], [3.53, 1.43, 10.225], [5.208, 3.607, 6.614], [2.001, 6.512, 8.834], [0.108, 1.765, 7.964], [2.524, 10.424, 7.044], [9.885, 2.65, 11.569], [6.933, 10.543, 12.524], [2.542, 2.999, 12.187], [3.577, 0.54, 12.658], [6.459, 1.555, 11.861], [10.142, 4.735, 8.264], [2.964, 9.984, 8.562], [9.36, 7.939, 10.693], [4.597, 9.6, 10.596], [7.698, 0.528, 13.8], [0.076, 7.246, 5.47], [8.865, 7.17, 13.258], [6.92, 10.474, 6.482], [6.44, 7.475, 15.99], [5.449, 0.636, 6.816], [6.545, 5.991, 6.755], [4.8, 5.36, 12.139], [3.738, 6.014, 6.478], [5.057, 3.62, 8.23], [6.554, 3.535, 10.022], [7.717, 6.801, 5.999], [5.443, 2.107, 6.137], [2.614, 6.814, 5.646], [1.752, 9.341, 6.112], [2.333, 7.118, 10.283], [5.653, 4.68, 9.293], [9.348, 0.839, 7.455], [1.266, 7.563, 7.838], [5.614, 9.694, 13.049], [9.539, 5.99, 7.443], [3.376, 6.123, 8.063], [3.303, 8.375, 12.504], [9.273, 4.106, 11.166], [9.103, 8.836, 6.585], [4.26, 9.642, 12.187], [0.5, 1.876, 9.48], [10.342, 3.314, 7.484], [9.527, 0.1, 10.54], [6.566, 3.147, 11.562], [9.23, 7.217, 6.399], [2.733, 1.538, 11.664], [7.625, 7.928, 17.005], [4.868, 5.451, 10.49], [9.185, 4.346, 9.554], [10.503, 1.321, 10.886], [4.172, 0.146, 9.441], [2.416, 7.16, 11.893], [7.876, 4.012, 12.038], [10.054, 5.418, 11.698], [0.912, 7.377, 12.45], [9.839, 7.026, 12.022], [7.96, 9.428, 8.679], [1.284, 0.742, 11.649], [7.395, 9.583, 11.308], [6.523, 4.466, 6.188], [3.907, 4.44, 6.051], [3.986, 0.092, 6.296], [8.567, 9.327, 10.24], [1.427, 7.761, 6.222], [8.323, 10.082, 7.253], [5.289, 3.771, 12.391], [0.588, 6.831, 18.404], [5.176, 6.732, 6.288], [1.083, 5.178, 8.874], [6.45, 5.825, 8.406], [5.37, 0.556, 8.435], [9.235, 11.029, 18.566], [3.988, 3.304, 14.903], [7.394, 5.454, 22.518], [7.328, 3.754, 15.104], [3.807, 2.917, 16.904], [9.149, 1.879, 20.583], [7.395, 9.235, 23.897], [0.4, 7.988, 22.316], [3.895, 5.46, 22.528], [5.645, 6.571, 22.801], [3.893, 9.238, 23.903], [0.581, 2.636, 14.722], [5.645, 1.327, 22.81], [0.395, 5.459, 22.527], [9.144, 2.689, 24.29], [5.662, 6.841, 20.685], [2.144, 2.694, 24.297], [3.894, 3.99, 23.921], [5.645, 2.691, 24.288], [9.333, 5.818, 18.348], [7.345, 8.12, 20.287], [5.771, 3.777, 17.235], [2.145, 10.386, 24.334], [2.145, 5.139, 24.34], [0.412, 9.925, 18.309], [3.672, 9.586, 18.196], [9.141, 5.134, 24.339], [0.398, 10.713, 22.518], [3.887, 2.741, 22.334], [5.669, 1.562, 20.693], [2.143, 7.944, 24.281], [9.476, 4.334, 16.896], [7.393, 2.736, 22.332], [9.152, 1.654, 16.764], [7.394, 1.707, 18.569], [0.176, 4.547, 19.252], [3.599, 4.222, 18.574], [7.203, 2.822, 20.27], [5.704, 9.227, 19.895], [3.883, 7.989, 22.317], [2.083, 5.575, 19.127], [0.397, 9.236, 23.902], [5.647, 10.382, 24.329], [2.145, 1.332, 22.815], [7.395, 10.709, 22.511], [2.222, 4.121, 20.609], [9.033, 6.791, 20.488], [3.893, 10.713, 22.518], [0.521, 2.799, 16.639], [0.394, 3.989, 23.922], [3.91, 2.962, 20.271], [9.146, 7.939, 24.269], [0.549, 2.932, 20.325], [9.145, 6.57, 22.801], [2.144, 6.576, 22.806], [3.882, 8.258, 20.036], [3.95, 1.7, 18.698], [5.648, 5.136, 24.34], [2.291, 9.473, 20.271], [7.837, 4.332, 18.89], [5.643, 7.942, 24.268], [0.396, 2.741, 22.335], [7.395, 3.987, 23.918], [2.192, 6.829, 20.672], [5.216, 1.332, 16.284], [9.143, 10.38, 24.327], [8.744, 9.564, 19.938], [7.777, 3.217, 17.025], [9.146, 1.326, 22.81], [5.602, 4.058, 20.38], [7.393, 7.983, 22.314], [2.221, 10.885, 18.736], [7.366, 7.108, 18.462], [3.72, 8.14, 15.863], [2.135, 1.582, 20.592], [3.711, 6.848, 18.596], [5.735, 6.236, 13.064], [0.383, 1.884, 18.646], [5.642, 10.744, 18.227], [7.758, 9.512, 17.377], [10.08, 10.293, 14.765], [2.106, 3.996, 14.099], [2.185, 1.536, 16.883], [7.43, 6.034, 14.516], [1.996, 4.189, 16.515], [5.589, 5.493, 18.717], [0.337, 8.372, 20.057], [5.873, 2.19, 14.446], [3.182, 5.788, 12.459], [8.903, 7.005, 16.557]]}, "run_times": ["melt and quench of 2 cells with the learned potential PET-MAD, 64 runs (162 atoms): 2,958 to 5,435 s each on 4 vCPUs (AMD EPYC, Intel Xeon).", "r²SCAN relaxation in VASP, 127 runs (162 atoms): 1,085 to 6,194 s each on 16 vCPUs (AMD EPYC, Intel Xeon).", "HSE06 single point in VASP, 4 runs (162 atoms): 1,265 to 1,934 s each on 16 vCPUs (AMD EPYC, Intel Xeon)."]}